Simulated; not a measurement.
{"formula": "TlNdS2", "space_group": "R-3m", "property": "point defect", "of": {"defect": "F on S's site"}, "method": {"name": "r²SCAN+rVV10 supercell at one k-point, searched from several starting structures in PBEsol, corrected for its size, and set against HSE06's band edges", "program": "VASP 6.6.1, with our DFT code for the band edges and the permittivity, and pydefect 0.10.1 for the correction"}, "notes": ["Charges from +1 to −1 were calculated, in a supercell of 48 atoms whose images lie 11.4 Å apart. There, at one mean-value k-point, away from Γ, VASP relaxed eleven defect structures with PBEsol, and then, with r²SCAN+rVV10, the best at each charge that the defect held. A relaxation stops, often at its first step in the second functional, once it is predicted to gain under 4 meV more in the first or 8 meV in the second, and that gain is counted. One that runs out of steps may have up to 50 meV left. The size correction (after Kumagai and Oba) uses a static permittivity of 20 to 27 by axis.", "F₂ is taken as no richer than at 1000 K and 1 bar, and all else is at 0 K.", "Only the nearest neighbours are listed, so longer bonds may be left out.", "The remaining notes are on the crystal's structure and ground state.", "Nd is calculated as trivalent, with its 4f electrons held in the core, so their moment and levels are left out. Its PAW file is pslibrary's, regenerated with an added f projector that was set by agreement with VASP.", "The gap in r²SCAN+rVV10 is typically 20 to 30% too narrow, by our tests.", "The ground state's values with spin–orbit coupling are our DFT code's without it, plus the changes that VASP finds in r²SCAN, since our DFT code can't add it with our PAW files that hold 4f electrons in the core."], "caution": "Some of these results are doubtful; see the notes after them.", "structure": {"cell": {"a": 4.145, "c": 22.288}, "sites": [["Tl", "3a", 0, 0, 0], ["Nd", "3b", 0, 0, 0.5], ["S", "6c", 0, 0, 0.2358]], "relaxed_in": "r²SCAN+rVV10", "starting_structure": "a calculated one from the Materials Project"}, "values": {"host_band_gap_eV": 2.16, "stable_charges": [1, 0], "transition_levels": [{"charges": "+1/0", "above_valence_band_eV": 1.9, "below_conduction_band_eV": 0.26}], "formation_energy_with_fermi_level_at_valence_band_top_eV": {"+1": 0.24, "0": 2.14}, "formation_energy_with_fermi_level_in_mid_gap_eV": 1.32, "growth_for_these_energies": {"favours_the_defect": "most", "chemical_potentials_from_elements_at_0_K_eV": {"F": -4.77, "S": -1.25}, "in_equilibrium_with": ["elemental Tl", "solid NdSF from the Materials Project"]}, "unpaired_electrons": {"+1": 0, "0": 1}}, "ground_state": {"method": "r²SCAN+rVV10", "program": "our DFT code", "energy_above_hull_meV_per_atom": 0, "magnetic_order_without_4f_moments": "none"}, "notes_on_the_results": {"notes": ["Aligned by the mean electrostatic potential, HSE06's valence-band top lies 0.19 eV below r²SCAN+rVV10's, and its conduction-band bottom 0.20 eV above r²SCAN+rVV10's, whose gap is 1.76 eV with the supercell's settings. These values leave out spin–orbit coupling, which hardly changes the ground state's gap. The 4f electrons of Nd are held in the core, so any band edge, level or trapping that they would bring is left out. Unless it is said below, a deep level stays put while those edges move, so its depth changes by that edge's shift.", "At a charge of 0 the electron has a wide orbital made of the band's own states, so that electron's energy is counted from the conduction-band bottom, and moves with it from r²SCAN to HSE06.", "At a charge of +1, it has 3 Nd at 2.49 Å, where S had 3 Nd at 2.85 Å and 3 Tl at 3.23 Å (of which 3 Tl are now 3.95 Å away), and lies 0.8 Å off the site. At a charge of 0, with one unpaired electron and 50% of the atoms' spin on three Tl, it has 3 Nd at 2.46 Å, where S had 3 Nd at 2.85 Å and 3 Tl at 3.23 Å (of which 3 Tl are now 3.84 Å away), and lies 0.9 Å off the site.", "The following capture's numbers are only for information, and aren't settled, since a carrier has a wide orbital, which so small a cell confines. At a charge of 0 the defect can capture a hole from the valence-band top, which frees 1.90 eV. The atoms then move, by 6.2 amu^½ Å in mass-weighted distance, and give 0.37 eV to phonons, so the emission peaks at 1.53 eV. Of that relaxation, 0.17 eV is the correction for the cell's size, mostly for the ions' polarisation beyond it. The motion and its forces are only those within the cell. By the forces that set off that motion, the phonons' mean energy is 18 meV, and so the Huang–Rhys factor is 21. That makes the band 0.19 eV wide at half its height in the cold, and 0.33 eV at 300 K. The two states' parabolas cross 1.6 eV up, which is the classical barrier to capture without light. Any error in HSE06's gap passes into these energies.", "At a charge of −1 the extra electrons spread widely from each of the search's usual starting structures that settled in PBEsol, whose conduction band lies too low. So four distorted starting structures were relaxed again at a k-point where that band lies 0.26 eV higher. None gave a settled structure with those electrons localised in the gap. A DX centre isn't ruled out.", "These further numbers aren't settled. A state at a charge of −1 isn't counted, since a carrier is too loosely held for this method to be trusted on its energy. If it is counted, then by r²SCAN+rVV10's own states, at +1, 0 and −1, (0/−1) lies 0.06 eV below the conduction-band bottom. A carrier in a wide orbital is counted from its band edge there, and moves with it from r²SCAN to HSE06. The energy of so spread an electron depends on the cell. At its one k-point, the perfect crystal's lowest empty level lies 0.11 eV above the conduction-band bottom."], "on_the_method": {"known_error": "Twenty donors' levels were 0.15 eV from measured ones on average, but the seven deeper than 0.1 eV were 0.4 off and the worst 1.4; formation energies were 0.5 eV off for Schottky and Frenkel pairs, nearly all in halides, and a like calculation of neutral oxygen vacancies was 0.8 eV off."}}, "run_times": {"this_property": ["Our DFT code, r²SCAN single point, 2 runs (4 atoms): 5 s (100 k-points) and 6 s (392 k-points) on 4 vCPUs (AMD EPYC).", "Our DFT code, r²SCAN single point with band energies, 3 runs (4 atoms): from 6 s (100 k-points, bands at 42 k-points) to 8 s (100 k-points, bands at 68 k-points) on 4 vCPUs (AMD EPYC), summing to 20 s.", "Our DFT code, HSE06 single point with band energies, 2 runs (4 atoms, 100 k-points): 2.1 min (bands at 1 k-point) and 2.5 min (bands at 3 k-points) on 16 vCPUs (AMD EPYC).", "Our DFT code, r²SCAN DFPT Γ-point phonons, permittivity and Born charges with their ground state (4 atoms, 196 k-points, 256-point k-mesh for the field's response in a reduced basis, 1,920-point k-mesh for the sum of the electric susceptibility): 4.1 min on 4 vCPUs (AMD EPYC).", "pydefect, finite-size charge corrections, 12 runs: 2 s each on 4 vCPUs (AMD EPYC), summing to 24 s.", "Its runs, timed or not, include those on the perfect crystal, and any on an element, but not those behind its hull of competing phases."]}}